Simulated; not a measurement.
{"material": "amorphous Al₀.₇Y₀.₃O₁.₅ on 4H-SiC", "family": "amorphous insulators on GaN and silicon carbide", "design": {"channel": "4H-SiC", "host": "Al", "guest": "Y", "share": 0.3, "nitrogen": 0}, "what": "one cell of amorphous Al₀.₇Y₀.₃O₁.₅", "formula": "Al32Y14O69", "method": "Quenched from the melt with the learned potential PET-MAD, which also gave the vibrations, and relaxed with its cell in r²SCAN (our DFT code). The gap with vibrations is from one snapshot, so its difference from the gap at rest is noisy. A gap is at Γ. It passes over one filled level for every 20 anions, and up to as many empty ones that are spread over fewer than ten atoms. Our DFT code is version 0.2.0, and VASP is version 6.6.1, in our patched build r10. PET-MAD gives forces in two ways, as the gradient of its energy and by a quicker direct prediction, which needn't agree with it. This cell was quenched with the gradient, and the glasses in the method's own check against measurements with the direct forces. The optical permittivity is from r²SCAN in VASP.", "check_against_measurements": {"summary": "Barriers for holes were compared with 18 photoemission values from three groups, mostly of simple oxides on GaN. A change of insulator within one group's values was 0.63 eV off, against 1.03 eV for predicting no change, but among the metal oxides alone it was hardly better than predicting no change. Barriers for electrons failed the same check (1.6 eV off, no better than no change), and oxynitrides, the interface's own dipole and the other properties are unchecked.", "properties": {"barrier for holes": {"bar": "missed, with an error in a change of 0.63 eV, where 0.5 was allowed and predicting no change gives 1.03", "least_change_taken_as_resolved": "0.65 eV"}}, "failed": {"barrier for electrons": "an error in a change of 1.63 eV, against a bar of 0.50 and 1.60 for predicting no change"}}, "known_limit": "Against 12 measured cases on GaN and SiC, ten of this method's conduction edges were within about 0.8 eV, as often high as low. MgO's was about 3 eV too low, and that of an oxide of Al and Ti 1.5 eV too high. So a change in the barrier for electrons between insulators was no better than predicting none.", "caveats": ["By our own rule, a cell is partly crystallised if its cations' strongest Bragg peak is over half a perfect crystal's. Glassy ones have 0.15 to 0.4 of it, and some lie between.", "The hybrid's gaps of these glasses can miss those of real films by about 2 eV either way. Silica's is 9.9 eV against a measured 8.9 (Afanas'ev and Stesmans, 2000), and MgO's barriers on GaN are 2.3 eV for holes and 0.1 for electrons, against a measured 1.2 and 2.8 (Supardan and colleagues, 2019)."], "quench_ps": 13.8, "partly_crystallised": false, "density_g_cm3": 3.643, "optical_permittivity_zz": 3.007, "gap_ev": {"r2scan": 4.376, "hse06": 5.41, "dielectric_dependent_pbe0": 6.941, "dielectric_dependent_pbe0_with_vibrations": 6.583}, "cations": {"Al": {"anions_around": 4.438, "median_bond_angstrom": 1.798}, "Y": {"anions_around": 6.643, "median_bond_angstrom": 2.343}}, "largest_force_left_ev_angstrom": 0.044, "structure_from_learned_potential": {"lattice_angstrom": [[11.372, 0.0, 0.0], [0.0, 11.372, 0.0], [0.0, 0.0, 11.372]], "sites_fractional": [["Y", 0.6593, 0.2124, 0.6026], ["Al", 0.7391, 0.5246, 0.2668], ["Al", 0.8057, 0.4974, 0.026], ["Al", 0.9802, 0.2634, 0.563], ["Al", 0.4787, 0.2683, 0.9159], ["O", 0.4967, 0.2759, 0.6579], ["O", 0.6587, 0.7803, 0.5867], ["O", 0.1587, 0.5939, 0.1653], ["Al", 0.9313, 0.2037, 0.8194], ["Y", 0.4758, 0.4805, 0.6887], ["O", 0.1374, 0.8413, 0.9794], ["O", 0.3676, 0.2573, 0.4331], ["Al", 0.3464, 0.6349, 0.4839], ["O", 0.8787, 0.9486, 0.6525], ["O", 0.8067, 0.5844, 0.8922], ["O", 0.4284, 0.2654, 0.0719], ["O", 0.4193, 0.7713, 0.4557], ["O", 0.2675, 0.0842, 0.1538], ["O", 0.3525, 0.6282, 0.6437], ["Al", 0.9519, 0.881, 0.2725], ["O", 0.8219, 0.3939, 0.276], ["Al", 0.0555, 0.7569, 0.8719], ["Al", 0.3127, 0.6757, 0.1876], ["Al", 0.0478, 0.0906, 0.3498], ["O", 0.0845, 0.1832, 0.4806], ["O", 0.6514, 0.4691, 0.0019], ["Y", 0.5267, 0.829, 0.7497], ["O", 0.622, 0.7138, 0.9932], ["O", 0.1268, 0.9464, 0.6131], ["Al", 0.3335, 0.4084, 0.3981], ["O", 0.28, 0.1172, 0.6332], ["Al", 0.2027, 0.6802, 0.6833], ["Al", 0.6467, 0.5932, 0.9018], ["O", 0.1046, 0.3145, 0.1289], ["O", 0.6212, 0.9062, 0.1033], ["O", 0.8633, 0.0626, 0.8945], ["O", 0.4939, 0.9551, 0.5888], ["Y", 0.3054, 0.9209, 0.5255], ["O", 0.2183, 0.4855, 0.4758], ["Y", 0.2407, 0.2023, 0.0044], ["O", 0.4544, 0.7527, 0.1918], ["Al", 0.1251, 0.0958, 0.6046], ["O", 0.9154, 0.8417, 0.8971], ["Al", 0.1738, 0.4365, 0.1941], ["Al", 0.8502, 0.0411, 0.5317], ["O", 0.9393, 0.988, 0.4176], ["O", 0.3601, 0.5879, 0.0648], ["O", 0.2073, 0.0231, 0.8923], ["O", 0.0555, 0.9928, 0.2124], ["Al", 0.665, 0.969, 0.2347], ["Al", 0.2282, 0.9587, 0.2425], ["O", 0.6813, 0.9556, 0.8118], ["O", 0.9451, 0.3602, 0.8415], ["O", 0.441, 0.4198, 0.8836], ["O", 0.0599, 0.6308, 0.9594], ["O", 0.6089, 0.8815, 0.3531], ["Al", 0.6144, 0.9069, 0.5083], ["Y", 0.2665, 0.5371, 0.9006], ["O", 0.1833, 0.0066, 0.3863], ["O", 0.6999, 0.0386, 0.5065], ["O", 0.6419, 0.3178, 0.4462], ["O", 0.4461, 0.4967, 0.4663], ["O", 0.3839, 0.9625, 0.3084], ["O", 0.3457, 0.9169, 0.7495], ["O", 0.0574, 0.4441, 0.3001], ["Y", 0.9456, 0.5383, 0.746], ["O", 0.9851, 0.7638, 0.3703], ["O", 0.9133, 0.3962, 0.0689], ["Al", 0.8367, 0.9332, 0.7989], ["Al", 0.3628, 0.2455, 0.5902], ["Al", 0.7234, 0.6396, 0.5538], ["O", 0.0196, 0.1734, 0.691], ["O", 0.8687, 0.644, 0.6021], ["O", 0.8492, 0.1999, 0.5156], ["O", 0.5915, 0.4663, 0.2673], ["O", 0.1874, 0.7251, 0.5301], ["O", 0.3008, 0.6251, 0.3328], ["Al", 0.1656, 0.4358, 0.6119], ["Al", 0.9646, 0.3465, 0.2193], ["Al", 0.2765, 0.8677, 0.8913], ["Y", 0.7587, 0.2245, 0.331], ["O", 0.6413, 0.509, 0.592], ["O", 0.149, 0.5373, 0.7256], ["O", 0.4178, 0.8487, 0.9504], ["Y", 0.7889, 0.7842, 0.0684], ["O", 0.2169, 0.8054, 0.1885], ["O", 0.3157, 0.3949, 0.2446], ["O", 0.0375, 0.1857, 0.9492], ["O", 0.7932, 0.602, 0.1452], ["O", 0.9509, 0.2005, 0.2805], ["O", 0.2862, 0.3582, 0.6557], ["O", 0.7105, 0.5915, 0.4031], ["Al", 0.1002, 0.723, 0.0905], ["Al", 0.5154, 0.8052, 0.0569], ["Al", 0.0313, 0.3446, 0.9769], ["Y", 0.4191, 0.1581, 0.2522], ["O", 0.7817, 0.1957, 0.7493], ["O", 0.0132, 0.4064, 0.5943], ["O", 0.5594, 0.6327, 0.7844], ["O", 0.9714, 0.7938, 0.1361], ["O", 0.3697, 0.1788, 0.856], ["O", 0.0445, 0.7298, 0.723], ["O", 0.8126, 0.9269, 0.2173], ["Al", 0.6007, 0.4694, 0.4366], ["Al", 0.4656, 0.8321, 0.3228], ["O", 0.6093, 0.1944, 0.9186], ["O", 0.2394, 0.7271, 0.8281], ["Al", 0.7103, 0.1069, 0.859], ["Y", 0.1071, 0.6169, 0.3656], ["Al", 0.3096, 0.0638, 0.78], ["Y", 0.4853, 0.4503, 0.1081], ["Y", 0.9938, 0.8141, 0.5576], ["Y", 0.0256, 0.9994, 0.0124], ["O", 0.6157, 0.1148, 0.2533], ["O", 0.1785, 0.3828, 0.94]]}, "structure_after_r2scan": {"lattice_angstrom": [[11.467, 0.191, -0.012], [0.191, 11.146, 0.137], [-0.012, 0.137, 11.459]], "sites_fractional": [["Y", 0.6628, 0.2174, 0.6004], ["Al", 0.7319, 0.5299, 0.2654], ["Al", 0.8038, 0.5028, 0.0279], ["Al", 0.9792, 0.2646, 0.5639], ["Al", 0.4788, 0.2638, 0.9197], ["O", 0.4989, 0.2709, 0.6595], ["O", 0.6585, 0.7825, 0.5856], ["O", 0.1595, 0.5894, 0.1688], ["Al", 0.932, 0.2091, 0.8217], ["Y", 0.477, 0.4787, 0.6903], ["O", 0.1382, 0.8423, 0.9813], ["O", 0.3687, 0.2554, 0.4376], ["Al", 0.3404, 0.6319, 0.4863], ["O", 0.8828, 0.9527, 0.6509], ["O", 0.8066, 0.5917, 0.8941], ["O", 0.4248, 0.262, 0.0711], ["O", 0.4162, 0.7659, 0.4544], ["O", 0.2638, 0.083, 0.1517], ["O", 0.3472, 0.625, 0.6457], ["Al", 0.9495, 0.881, 0.2697], ["O", 0.8193, 0.3972, 0.2728], ["Al", 0.0624, 0.7582, 0.8696], ["Al", 0.3152, 0.6704, 0.1903], ["Al", 0.0484, 0.0885, 0.3523], ["O", 0.0815, 0.177, 0.4856], ["O", 0.6515, 0.4765, 0.0033], ["Y", 0.5404, 0.8324, 0.7467], ["O", 0.6208, 0.7308, 0.9769], ["O", 0.1336, 0.94, 0.6137], ["Al", 0.3343, 0.4107, 0.3978], ["O", 0.2811, 0.114, 0.6344], ["Al", 0.1987, 0.6802, 0.6809], ["Al", 0.6478, 0.6001, 0.8992], ["O", 0.1041, 0.313, 0.1282], ["O", 0.617, 0.9047, 0.1091], ["O", 0.8646, 0.0668, 0.8945], ["O", 0.4945, 0.9625, 0.5807], ["Y", 0.3093, 0.9227, 0.5221], ["O", 0.2173, 0.4799, 0.4796], ["Y", 0.2409, 0.1951, 0.9967], ["O", 0.4585, 0.7421, 0.1957], ["Al", 0.1262, 0.0928, 0.6138], ["O", 0.9205, 0.8435, 0.8965], ["Al", 0.1739, 0.4286, 0.1969], ["Al", 0.8517, 0.0436, 0.5276], ["O", 0.9401, 0.9858, 0.4171], ["O", 0.3569, 0.5847, 0.0652], ["O", 0.2089, 0.0241, 0.8814], ["O", 0.0543, 0.9907, 0.2146], ["Al", 0.6616, 0.9711, 0.2351], ["Al", 0.2284, 0.9559, 0.2414], ["O", 0.688, 0.9643, 0.8071], ["O", 0.9455, 0.3661, 0.8449], ["O", 0.4408, 0.4186, 0.8838], ["O", 0.0686, 0.6296, 0.9613], ["O", 0.6083, 0.8795, 0.3531], ["Al", 0.616, 0.913, 0.5037], ["Y", 0.2631, 0.5355, 0.9011], ["O", 0.1854, 0.0044, 0.3835], ["O", 0.7033, 0.042, 0.499], ["O", 0.6414, 0.3182, 0.4419], ["O", 0.4447, 0.4931, 0.4715], ["O", 0.3842, 0.9588, 0.3046], ["O", 0.3604, 0.9114, 0.7546], ["O", 0.0579, 0.4378, 0.3018], ["Y", 0.9454, 0.5435, 0.7451], ["O", 0.9816, 0.7603, 0.3684], ["O", 0.9137, 0.3997, 0.0703], ["Al", 0.843, 0.9385, 0.7968], ["Al", 0.3659, 0.2426, 0.5924], ["Al", 0.7223, 0.6377, 0.5508], ["O", 0.0195, 0.1739, 0.6956], ["O", 0.8666, 0.6437, 0.5973], ["O", 0.85, 0.2042, 0.5156], ["O", 0.5872, 0.4716, 0.266], ["O", 0.1836, 0.719, 0.5258], ["O", 0.3033, 0.6115, 0.334], ["Al", 0.1661, 0.4317, 0.6166], ["Al", 0.9636, 0.3473, 0.2199], ["Al", 0.2754, 0.8678, 0.892], ["Y", 0.7563, 0.224, 0.3271], ["O", 0.6416, 0.5058, 0.59], ["O", 0.1478, 0.5359, 0.7266], ["O", 0.4023, 0.8504, 0.9707], ["Y", 0.7874, 0.7919, 0.063], ["O", 0.2167, 0.8013, 0.1917], ["O", 0.3158, 0.3833, 0.2467], ["O", 0.0366, 0.1849, 0.9521], ["O", 0.7854, 0.6097, 0.1439], ["O", 0.9497, 0.1999, 0.2822], ["O", 0.2876, 0.3527, 0.6631], ["O", 0.7041, 0.5948, 0.4012], ["Al", 0.1016, 0.7218, 0.091], ["Al", 0.5129, 0.8064, 0.0609], ["Al", 0.0317, 0.3463, 0.9793], ["Y", 0.4109, 0.1605, 0.252], ["O", 0.7818, 0.2094, 0.7511], ["O", 0.015, 0.4074, 0.5968], ["O", 0.5609, 0.6325, 0.7794], ["O", 0.9704, 0.796, 0.133], ["O", 0.3798, 0.1701, 0.8575], ["O", 0.0388, 0.73, 0.7225], ["O", 0.8107, 0.9342, 0.2146], ["Al", 0.5973, 0.4722, 0.4357], ["Al", 0.4685, 0.8255, 0.3231], ["O", 0.6152, 0.1987, 0.9296], ["O", 0.2298, 0.7335, 0.8231], ["Al", 0.714, 0.1158, 0.8588], ["Y", 0.1067, 0.6116, 0.3643], ["Al", 0.3192, 0.0606, 0.7788], ["Y", 0.4873, 0.4467, 0.1051], ["Y", 0.9949, 0.8139, 0.553], ["Y", 0.0214, 0.9977, 0.018], ["O", 0.6101, 0.1195, 0.2534], ["O", 0.1774, 0.3794, 0.9369]]}, "run_times": ["r²SCAN and HSE06 on the channel's crystal in our DFT code (8 atoms): 8 s on 16 vCPUs (Intel Xeon).", "melt and quench of the insulator on the channel with PET-MAD, 10 runs (290 atoms): 808 to 1,648 s each on 16 vCPUs (AMD EPYC, Intel Xeon).", "r²SCAN relaxation of the stack in our DFT code, 10 runs (386 atoms): 159 to 420 s each on 16 vCPUs (AMD EPYC, Intel Xeon).", "melt, quench and vibrations of the glass with PET-MAD, on its energy's gradient, 6 runs (115 atoms): 2,266 to 3,329 s each on 4 vCPUs (AMD EPYC, Intel Xeon).", "r²SCAN relaxation of the glass in our DFT code, 6 runs (115 atoms): 130 to 375 s each on 16 vCPUs (Intel Xeon).", "levels of the glass in our DFT code, once with HSE06 and twice with dielectric-dependent PBE0, 6 runs (115 atoms): 246 to 623 s each on 16 vCPUs (Intel Xeon)."]}